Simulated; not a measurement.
{"formula": "MgCoSnO4", "space_group": "Imma", "property": "effective masses", "method": {"name": "r²SCAN+U without spin–orbit coupling or phonons, as the bare bands' conductivity masses, averaged over each edge's carriers at 300 K", "program": "The DFT code and BoltzTraP2 26.3.1", "known_error": "We have no test on magnets, whose masses depend strongly on the functional and the U."}, "notes": ["A carrier's mass is the harmonic mean over directions.", "The distance to the next band is the least at one k-point, among the states within 0.1 eV of the edge.", "The moments are held in their order, which a real crystal may have lost at 300 K. Another order, even of nearly the same energy, can halve or double a heavy mass.", "Values are capped at 50 mₑ. A heavier mass is only rough, and the interpolation's noise can make it far too light.", "These masses can depend strongly on the U, and with the same U two codes differed by a quarter in one of our tests. Real carriers in such a crystal may hop as small polarons, which are left out.", "The remaining notes are on the crystal's structure and ground state.", "In our tests on oxides, the gap in r²SCAN with a U missed measured ones by 0.5 eV on average, and was about as often too wide as too narrow.", "r²SCAN+U can choose the wrong magnetic order, or give one to a crystal that really has none."], "structure": {"cell": {"a": 6.03, "b": 6.221, "c": 8.714}, "sites": [["Mg", "4e", 0, 0.25, 0.6369], ["Co", "4c", 0.25, 0.25, 0.25], ["Sn", "4a", 0, 0, 0], ["O", "8h", 0, 0.0151, 0.2335], ["O", "8i", 0.2327, 0.25, 0.0007]], "relaxed_in": "r²SCAN+U (U = 2.3 eV on Co)", "starting_structure": "a calculated one from the Alexandria database"}, "values": {"electron_mass_mₑ": 0.34, "electron_masses_by_direction_mₑ": {"along b": 0.31, "along c": 0.34, "along a": 0.37}, "electron_density_of_states_mass_mₑ": 0.33, "effective_density_of_conduction_states_at_300_K_per_cm3": 4.9e+18, "distance_to_the_next_conduction_band_of_its_spin_eV": 1.42, "hole_mass_mₑ": 2.4, "hole_masses_by_direction_mₑ": {"along a": 1.2, "along b": 2.5, "along c": "over 50"}, "hole_density_of_states_mass_mₑ": 4.4, "effective_density_of_valence_states_at_300_K_per_cm3": 2.3e+20, "distance_to_the_next_valence_band_of_its_spin_eV": 0.0}, "ground_state": {"method": "r²SCAN+U", "program": "dft", "energy_above_hull_meV_per_atom": 6, "magnetic_order": "antiferromagnetic"}, "notes_on_the_results": {"notes": ["Holes: 1.23 mₑ along a, 2.47 along b and 120 along c, with a harmonic mean of 2.45. Their density-of-states mass, with all bands and valleys, is 4.44 mₑ. At the edge's own wavevector, the next band of its spin lies 0.02 eV lower. Among the states within 0.1 eV of the edge, that vertical distance falls to zero.", "The magnetic cell is twice as large as the crystal's primitive cell. That folds the bands, so the next band can be the same one, brought from another wavevector."]}, "run_times": {"this_property": ["r²SCAN+U single point with band energies, 6 runs (28 atoms, 108 k-points, spin-polarised): from 26 s (bands at 42 k-points) to 2.0 min (bands at 320 k-points) on 16 vCPUs (AMD EPYC), summing to 6.1 min.", "BoltzTraP2, band interpolation and Boltzmann transport (28 atoms, 14 bands, 353 irreducible k-points): 17 s on 4 vCPUs (Intel Xeon).", "Together these used 99 vCPU-minutes."]}}